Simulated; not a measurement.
{"formula": "La2Pt2O5", "space_group": "P4_2/m", "property": "spin–orbit splittings at the band edges", "method": {"name": "r²SCAN with spin–orbit coupling", "program": "dft", "known_error": "In our tests on 11 semiconductors with no atom heavier than tellurium, r²SCAN's split-off energies were typically 5% under the measured ones (in Carrier and Wei, arXiv:cond-mat/0403409), while its gaps are usually too narrow, and its spin splittings have had only one test against measurement (Sakano et al., arXiv:1205.3005)."}, "notes": ["The bands, and so the gap, were made self-consistent with spin–orbit coupling, with no atom moved.", "The crystal has an inversion, which with time reversal keeps every level twofold, so no band's spins are split.", "Coordinates of k are in the reciprocal axes of the conventional cell.", "The remaining notes are on the crystal's structure and ground state.", "In our tests on compounds of Rh, Ir, Pd, Pt or Au with oxygen or a halogen, the gap in r²SCAN was typically 30 to 50% narrower than HSE06's, which may itself be too wide."], "structure": {"cell": {"a": 6.752, "c": 5.601}, "sites": [["La", "4j", 0.1065, 0.2615, 0], ["Pt", "4j", 0.4024, 0.6918, 0], ["O", "2e", 0, 0, 0.25], ["O", "8k", 0.2004, 0.5929, 0.2429]], "relaxed_in": "r²SCAN", "starting_structure": "a guess, made by putting other elements into another crystal's structure, and relaxing or resizing it with learned potentials"}, "values": {"r²SCAN_gap_without_the_coupling_eV": 2.05, "r²SCAN_gap_with_the_coupling_eV": 1.99, "valence_top_at": "near k = (0.4, 0.31, 0)", "conduction_bottom_at": "Γ", "valence_spin_splitting_meV": 0, "valence_spin_splitting_coefficient_α_eV_Å": 0, "conduction_spin_splitting_meV": 0, "conduction_spin_splitting_coefficient_α_eV_Å": 0}, "ground_state": {"method": "r²SCAN", "program": "dft", "energy_above_hull_meV_per_atom": 0, "magnetic_order": "none"}, "notes_on_the_results": {"notes": ["Without the coupling, neither edge is a threefold level that lies clear of the other bands, so no split-off energy is given."]}, "run_times": {"this_property": ["r²SCAN+SOC single point with band energies (18 atoms, 36 k-points, with a search for the band edges over many further k-points): 17 s on 16 vCPUs (AMD EPYC)."]}}